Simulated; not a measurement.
{"formula": "CoRh3Zn2", "space_group": "P4/mmm", "property": "relaxed structure and formation energy", "method": {"name": "r²SCAN", "program": "dft", "known_error": "On magnetic metals in our tests, it missed measured formation enthalpies by 0.08 eV per atom and volumes by 2% on average. Its competing phases and elements may have used any of our builds. Put on one zero, their energies agreed within 0.13 meV per atom in nine of ten, but about one magnetic run in fifty ended in another state."}, "notes": ["A learned potential took the relaxation's first steps, and DFT finished it. No distortion of lower symmetry was looked for, except any that an order of spins or orbitals brings, so the crystal may be unstable against one.", "The hull is built from a list of measured and predicted phases of these elements, in the same method. Most of those were relaxed by a learned potential and then loosely by DFT, which in a few left the potential's cell as it was.", "In our tests the cohesive energies of 22 transition metals missed by 0.4 eV per atom on average, and a compound carries its elements' errors in proportion.", "The states at the Fermi level are averaged over about 0.1 eV.", "A label such as Rh1 counts that element's sites, in the structure's order.", "The formation energy is relative to ferromagnetic fcc Co (lower in r²SCAN than its usual form), fcc Rh and hcp Zn.", "Our list of phases has no other structure of this formula, so none was compared.", "r²SCAN puts the magnetic metals Cr, Fe and Co too low in energy beside many of their compounds, so one that has been made can seem unstable, most of all where that element is among its competing phases. In our tests, the formation energies of CoSb, Co₂P, Zr₂Co, HfCo₂, FeGe, FeSi and Cr₃Si lay about 0.1 to 0.2 eV per atom above measured ones, but those of Pt's alloys with Cr or Fe (CrPt₃, FePt, FePt₃ and Fe₃Pt) lay about as far below.", "The calculation leaves out spin–orbit coupling, which is strong on Rh, and can change or remove the moments, and with them the order and any gap.", "r²SCAN can give a metal moments that are too large, or that the real one lacks, and can choose the wrong order."], "structure": {"cell": {"a": 2.979, "c": 8.945}, "sites": [["Co", "1a", 0, 0, 0], ["Rh", "1d", 0.5, 0.5, 0.5], ["Rh", "2h", 0.5, 0.5, 0.1614], ["Zn", "2g", 0, 0, 0.3344]], "relaxed_in": "r²SCAN", "before_relaxation": {"source": "a calculated one from the Alexandria database", "space_group": "P4/mmm", "cell": {"a": 2.97, "c": 9.229}, "sites": [["Co", "1a", 0, 0, 0], ["Rh", "1d", 0.5, 0.5, 0.5], ["Rh", "2h", 0.5, 0.5, 0.162], ["Zn", "2g", 0, 0, 0.3332]]}}, "values": {"formation_energy_eV_per_atom": -0.291, "energy_above_hull_meV_per_atom": 8, "cohesive_energy_eV_per_atom": 4.29, "band_gap_eV": 0.0, "states_at_fermi_level_per_eV_per_atom": 0.46, "unenhanced_sommerfeld_coefficient_mJ_per_K2_per_mol_of_atoms": 1.08, "density_g_per_cm3": 10.42, "volume_Å3_per_atom": 13.23, "magnetic_order": "ferromagnetic", "kind_of_order_is_decided_in_this_method": true, "net_moment_μB_per_formula_unit": 4.08, "dimensions_of_bonding": 3, "is_polar": false, "nearest_neighbours_Å": {"Co–Rh": 2.55, "Rh–Zn": 2.58}, "neighbours": {"Co": "8 Rh at 2.55 Å, 4 Co at 2.98 Å and 2 Zn at 2.99 Å", "Rh1": "8 Zn at 2.58 Å and 6 Rh (4 at 2.98 and 2 at 3.03 Å)", "Rh2": "4 Co at 2.55 Å, 4 Zn at 2.61 Å and 6 Rh (1 at 2.89, 4 at 2.98 and 1 at 3.03 Å)", "Zn": "8 Rh (4 at 2.58 and 4 at 2.61 Å), 5 Zn (1 at 2.96 and 4 at 2.98 Å) and 1 Co at 2.99 Å"}, "lowest_mixture_of_other_formulas": [{"formula": "RhZn", "space_group": "Pm-3m", "share_of_atoms": 0.667, "formation_energy_eV_per_atom": -0.436, "structure_is_from": "the Materials Project"}, {"formula": "Co7Rh6", "space_group": "R-3m", "share_of_atoms": 0.309, "formation_energy_eV_per_atom": -0.029, "structure_is_from": "our own calculations"}, {"formula": "Rh", "share_of_atoms": 0.024}], "energy_above_that_mixture_meV_per_atom": 8}, "run_times": {"relaxation_and_ground_state": ["The learned potential PET-OMat, first guess at the structure, which DFT may not use (6 atoms): 9 s on 4 vCPUs (AMD EPYC).", "r²SCAN single point, 12 runs: from 8 s (6 atoms, 588 k-points, light settings) to 32 s (12 atoms, 392 k-points, spin-polarised, light settings) on 4 vCPUs (AMD EPYC), summing to 3.5 min.", "r²SCAN single point, 6 runs (spin-polarised): from 11 s (12 atoms, 300 k-points, light settings) to 48 s (24 atoms, 288 k-points) on 16 vCPUs (AMD EPYC), summing to 2.4 min.", "r²SCAN relaxation, 3 runs (spin-polarised): from 9 s (6 atoms, 486 k-points, 6 steps) to 42 s (24 atoms, 162 k-points, 5 steps) on 16 vCPUs (AMD EPYC), summing to 78 s.", "r²SCAN single point with band energies (6 atoms, 1,152 k-points, bands at 247 k-points, spin-polarised): 17 s on 16 vCPUs (AMD EPYC).", "Together these used 78 vCPU-minutes."]}}